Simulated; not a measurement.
{"formula": "WF5", "space_group": "C2/c", "property": "a calculation that gave no result", "of": {"calculation": "magnetocrystalline anisotropy", "settings": {"functional": "r2SCAN", "self-consistent": false}}, "method": {"name": "magnetocrystalline anisotropy, for the crystal as relaxed in r²SCAN+U+rVV10 (U = 3 eV on W)", "program": "dft"}, "notes": ["The remaining notes are on the crystal's structure and ground state.", "The magnetic orders were compared without spin–orbit coupling, which is strong on W, and can change which is lowest.", "r²SCAN+U+rVV10 can choose the wrong magnetic order, or give one to a crystal that really has none.", "A U can give moments to a compound with one d electron that really has none, as it does the metal SrVO₃, and VO₂, whose ions really pair."], "caution": "The crystal's structure or ground state is in some doubt; see the notes after the results.", "structure": {"cell": {"a": 5.239, "b": 9.047, "c": 7.238, "beta": 107.24}, "sites": [["W", "4c", 0.25, 0.25, 0], ["F", "4e", 0, 0.6734, 0.25], ["F", "8f", 0.0372, 0.1548, 0.4503], ["F", "8f", 0.178, 0.4076, 0.1415]], "relaxed_in": "r²SCAN+U+rVV10 (U = 3 eV on W)", "starting_structure": "a calculated one from the Materials Project"}, "ground_state": {"method": "r²SCAN+U+rVV10", "program": "dft", "energy_above_hull_meV_per_atom": 66, "magnetic_order": "ferromagnetic", "kind_of_order_is_decided_in_this_method": false}, "notes_on_the_results": {"notes": ["The anisotropy is not settled, since second variation couldn't be solved, and self-consistent runs alone aren't made for an order of so low a symmetry. The finest k-mesh has 48 points, with a smearing of 0.05 eV.", "The remaining notes are on the crystal's structure and ground state.", "The crystal's relaxation began in space group P2_1/c with 24 atoms in the primitive cell, and ended within 0.03 Å of the higher symmetry of space group C2/c.", "Another structure of this formula, one built by analogy with a form of MoF₅, in space group C2/m, lies 62 meV per atom below the crystal.", "The magnetic order is undecided, since the lowest states are too close to rank with confidence.", "The gap in r²SCAN+U+rVV10 may be too narrow, but a U on Mo or W can also open a gap in a crystal that is really a metal."]}, "run_times": {"this_calculation": ["r²SCAN single point with force-theorem magnetic anisotropy, stopped by an error (24 atoms, 45 k-points, spin-polarised): 42 s on 16 vCPUs (AMD EPYC).", "r²SCAN single point, 2 runs (24 atoms, spin-polarised): 23 s (45 k-points) and 27 s (48 k-points) on 16 vCPUs (AMD EPYC).", "pymatgen, Ewald sums of magnetic dipoles: 1 s on 4 vCPUs (Intel Xeon).", "Together these used 25 vCPU-minutes."]}}